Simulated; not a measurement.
{"formula": "CeNiAl4", "space_group": "Cmcm", "property": "surface energy and work function", "of": {"face": "(0 1 0)", "terminations": ["0.5 Al (out of 2 Al), with Al at 1.23 Å beneath it as cut", "1.5 Al (out of 2 Al), with Al at 1.23 Å beneath it as cut"]}, "method": {"name": "r²SCAN on a slab", "program": "dft", "known_error": "In our r²SCAN tests on four faces of Fe and Ni, work functions were 0.25 to 1.0 eV too low, and Fe's mean surface energy matched measurement; other magnets' are untested."}, "notes": ["The slab was started in the crystal's magnetic order, and no other was tried at the face.", "Its f electrons can settle in other orbitals than the crystal's, which isn't checked directly. In our tests that moved a metal's surface energy by about 0.1 J/m², and made an oxide's far too high.", "The surface stress is rough: in our test on one face of a metal, it went from 0.8 to 1.9 N/m with the mesh and the thickness.", "The moments are sizes, for each element's outermost atoms, however deep those lie. Each is within a sphere whose radius is about 0.4 of its atom's shortest bond, so a change in that bond at the face changes the value by that alone.", "The cut shares one plane's atoms unevenly between the two sides, and a face that ends in a whole plane can have very different values.", "The cut breaks 25.8 Al–Al (2.91 to 3.30 Å) and 22.1 Ce–Al (3.02 to 3.19 Å) bonds per nm², for the two new faces together.", "The slab's two sides differ, so its energy and stress are their means, and any pair of numbers is in the order of the terminations.", "The slab is bare and stoichiometric. A learned potential (PET-OMat) chose its cut and starting positions, from which r²SCAN relaxed it, with its middle held. A reconstruction may have been missed, and no other thickness was tried.", "The remaining notes are on the crystal's structure and ground state.", "r²SCAN leaves the 4f electron of trivalent Ce at the Fermi level, which can make an insulator a metal. A partly filled 4f shell has several states in r²SCAN, and a calculation can end in one that is up to 0.1 eV per atom above the lowest.", "r²SCAN can give a metal moments that are too large, or that the real one lacks, and can choose the wrong order."], "caution": "Some of these results are doubtful; see the notes after them.", "structure": {"cell": {"a": 4.113, "b": 15.631, "c": 6.597}, "sites": [["Ce", "4c", 0, 0.3856, 0.25], ["Ni", "4c", 0, 0.7257, 0.25], ["Al", "4a", 0, 0, 0], ["Al", "4c", 0, 0.5789, 0.25], ["Al", "8f", 0, 0.1911, 0.0537]], "relaxed_in": "r²SCAN", "starting_structure": "a calculated one from the Materials Project", "slab": {"atoms": 48, "thickness_A": 15.6, "surface_cell": {"a": 7.77, "b": 7.77, "gamma": 63.9}}}, "values": {"mean_surface_energy_J_per_m2": 1.34, "work_function_eV": [3.59, 4.21], "mean_tensile_surface_stress_averaged_over_directions_N_per_m": 0.4, "outer_atoms_move_out_from_slab_middle_A": [{"Al": -0.9}, {"Al": -0.27}], "moment_within_spheres_of_topmost_atoms_μB": [{"Ce": 1.07}, {"Ce": 0.9}], "their_moment_within_spheres_in_the_crystal_μB": [{"Ce": 0.79}, {"Ce": 0.79}]}, "ground_state": {"method": "r²SCAN", "program": "dft", "energy_above_hull_meV_per_atom": 1, "magnetic_order": "antiferromagnetic"}, "notes_on_the_results": {"notes": ["Relaxing forms new Al–Al bonds of 2.66 Å in place of severed ones.", "It moves Al atoms by up to 2.0 Å, so the values are of a face that has rearranged, and may no longer end as it was cut.", "Another cut of this face gives 1.42 J/m², as the mean of its two sides.", "The remaining notes are on the crystal's structure and ground state.", "In its magnetic order, a distortion shifts atoms by up to 0.01 Å, which is averaged out in the structure that is given."]}, "run_times": {"this_property": ["The learned potential PET-OMat, first guess at the structure, which DFT may not use (24 atoms): 7 s on 4 vCPUs (AMD EPYC).", "The learned potential PET-OMat, screening and relaxations of candidate slabs, 6 runs: from 8 s (at most 96 atoms) to 4.1 min (at most 96 atoms, 9 faces) on 16 vCPUs, summing to 11 min.", "r²SCAN relaxation in a fixed cell, 5 runs (spin-polarised, cell with vacuum): from 2.1 min (48 atoms, 25 k-points, 5 steps) to 7.9 min (120 atoms, 9 k-points, 7 steps) on 16 vCPUs (AMD EPYC), summing to 22 min.", "r²SCAN single point, 8 runs (spin-polarised): from 2.4 min (24 atoms, 490 k-points) to 13 min (120 atoms, 20 k-points, cell with vacuum) on 16 vCPUs (AMD EPYC), summing to 48 min.", "Together these used 22 vCPU-hours.", "These runs were for 5 cuts of its faces together."]}}